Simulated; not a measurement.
{"formula": "YPO4", "space_group": "I4_1/amd", "property": "the gap in a hybrid made for molecules, with unscreened exchange at long range", "method": {"name": "a long-range corrected hybrid, starting from the crystal as relaxed in r²SCAN", "program": "dft", "settings": {"hybrid": "LC-wPBE"}, "run_in": "LC-ωPBE", "as_run": ["The DFT code calculated the crystal as relaxed in r²SCAN, with no atom moved, in LC-ωPBE, which has no exact exchange at short range and 100% at long range, on PBE."], "in_general": "CAM-B3LYP (Yanai et al., 2004) and LC-ωPBE (Vydrov and Scuseria, 2006) lack a crystal's screening. Spin–orbit coupling and zero-point motion are left out. Allowing for those, in our tests CAM-B3LYP's gaps were 1 to 3 eV too wide in semiconductors and main-group oxides, and LC-ωPBE's 4 to 5, reaching 5 and 7 with partly filled d shells. CAM-B3LYP was within about 1 eV in alkali halides and alkaline-earth fluorides. The DFT code gives the levels and the moments. Our own scripts find the band edges, taking levels between the k-mesh's points from a like hybrid of shorter range."}, "notes": ["The DFT code calculated the crystal as relaxed in r²SCAN, with no atom moved, in LC-ωPBE, which has no exact exchange at short range and 100% at long range, on PBE."], "structure": {"origin_choice": 2, "cell": {"a": 6.904, "c": 6.026}, "sites": [["Y", "4a", 0, 0.75, 0.125], ["P", "4b", 0, 0.25, 0.375], ["O", "16h", 0, 0.0754, 0.2157]], "relaxed_in": "r²SCAN", "starting_structure": "a measured one from the Crystallography Open Database"}, "values": {"band_gap_by_LC-ωPBE_in_eV": 13.74}, "notes_on_the_results": {"notes": ["Band gap (LC-ωPBE): 13.74 eV, indirect, from Γ to a point near k = (0.36, 0.36, 0). The least direct gap is 13.82 eV, at Γ. r²SCAN's own gap is 6.59 eV, and its least direct gap is 6.79 eV. Here k is in the reciprocal axes of the conventional cell."]}, "run_times": {"this_calculation": ["LC-ωPBE single point (12 atoms, 32 k-points): 10 s on 16 vCPUs (Intel Xeon).", "The DFT code, double-range-separated hybrid single point with band energies (12 atoms, 32 k-points, bands at 3 k-points): 21 s on 16 vCPUs (Intel Xeon).", "Together these used 8.3 vCPU-minutes."]}}